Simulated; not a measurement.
{"formula": "WTe2", "space_group": "Pmn2_1", "property": "electric field gradients and quadrupole couplings", "method": {"name": "r²SCAN+rVV10", "program": "dft", "known_error": "In our tests on 74 crystals, 83 quadrupole couplings of various elements lay typically 10% from the measured ones, and within 25% four times in five, though small ones can be far off."}, "notes": ["The gradients are for atoms at rest. Vzz is the tensor's principal value of largest size. A site's number counts its element's sites in the structure's order.", "Spin–orbit coupling is left out, which can move the gradients at and beside W and Te. In our tests it moved some heavy elements' by next to nothing, and Bi's in Bi₂Se₃ by over half.", "We haven't compared a gradient at W1 and W2 with measurement, so the known error doesn't cover it."], "caution": "Some of these results are doubtful; see the notes after them.", "values": {"sites": {"W1": {"Vzz_1e21_V_per_m2": -17.0, "asymmetry": 0.79}, "W2": {"Vzz_1e21_V_per_m2": -17.2, "asymmetry": 0.79}, "Te1": {"Vzz_1e21_V_per_m2": -24.6, "asymmetry": 0.86, "Vzz_axis": "at 70° to its shortest bond (to W)"}, "Te2": {"Vzz_1e21_V_per_m2": 12.9, "asymmetry": 0.92, "Vzz_axis": "along a"}, "Te3": {"Vzz_1e21_V_per_m2": -24.6, "asymmetry": 0.86, "Vzz_axis": "at 70° to its shortest bond (to W)"}, "Te4": {"Vzz_1e21_V_per_m2": 12.8, "asymmetry": 0.99}}}, "structure": {"cell": {"a": 3.5, "b": 6.278, "c": 14.379}, "sites": [["W", "2a", 0, 0.0565, 0], ["W", "2a", 0, 0.5882, 0.4852], ["Te", "2a", 0, 0.1921, 0.3914], ["Te", "2a", 0, 0.3144, 0.8481], ["Te", "2a", 0, 0.6603, 0.0938], ["Te", "2a", 0, 0.8453, 0.6372]], "relaxed_in": "r²SCAN+rVV10", "starting_structure": "a calculated one from the Materials Project"}, "ground_state": {"method": "r²SCAN+rVV10", "program": "dft", "energy_above_hull_meV_per_atom": 0, "magnetic_order": "none"}, "notes_on_the_results": {"notes": ["By Löwdin's projections, Te1's p orbital along the axis of Vzz holds 1.55 electrons, and the two across it 1.33 each on average; Te2's p orbital along the axis of Vzz holds 1.28 electrons, and the two across it 1.41 each on average; Te3's p orbital along the axis of Vzz holds 1.55 electrons, and the two across it 1.33 each on average. These counts move charge from anions to cations, so they compare only between sites with like neighbours, and to about 0.03 electron. They can explain a change of tens of percent in a gradient, but no smaller one.", "At W1 and W2, a coarser mesh of k-points may change the gradient by up to a quarter, or by 0.04 × 10²¹ V/m² where it is small.", "Where the asymmetry is near 1, Vzz's sign and axis say little.", "The remaining notes are on the crystal's structure and ground state.", "The ground state's bands, in r²SCAN+rVV10, touch or overlap only slightly, and that functional can close a real gap."]}, "run_times": {"this_property": ["r²SCAN+rVV10 single point with electric field gradients, 2 runs (12 atoms): 15 s (294 k-points) and 51 s (648 k-points) on 16 vCPUs (AMD EPYC).", "r²SCAN+rVV10 single point (12 atoms, 294 k-points): 25 s on 16 vCPUs (AMD EPYC).", "Together these used 24 vCPU-minutes."]}}